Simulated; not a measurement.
{"formula": "Fe2CoAl2B2", "space_group": "Cmmm", "property": "plasma frequency and Fermi velocity", "method": {"name": "r²SCAN", "program": "The DFT code and BoltzTraP2 26.3.1", "known_error": "In our tests on 28 metals, its plasma frequencies missed the measured ones by 13% in the median and were mostly too high, most of all in the magnets Fe and FeSn, at 1.7 and 2.6 times the measured."}, "notes": ["BoltzTraP2 interpolated the bands from 720 irreducible k-points. The sums over the Fermi surface are at 300 K, without spin–orbit coupling. The plasma frequency is Drude's, unscreened. All electrons are taken to have one mean free path λ, which isn't calculated. Correlations that make electrons heavier are left out.", "These are the figures of the magnetic order that is given, and can change much with that order.", "The remaining notes are on the crystal's structure and ground state.", "r²SCAN puts the magnetic metals Cr, Fe and Co too low in energy beside many of their compounds, so one that has been made can seem unstable, most of all where that element is among its competing phases.", "r²SCAN can give a metal moments that are too large, or that the real one lacks, and can choose the wrong order."], "caution": "The crystal's structure or ground state is in some doubt; see the notes after the results.", "values": {"plasma_frequency_eV": 2.93, "rms_fermi_velocity_1e5_m_per_s": 3.45, "resistivity_times_mean_free_path_1e-16_ohm_m2": 20.9, "lowest_plasma_frequency_eV": 2.36, "highest_plasma_frequency_eV": 3.72, "resistivity_times_mean_free_path_along_best_axis_1e-16_ohm_m2": 13.1, "resistivity_times_mean_free_path_along_worst_axis_1e-16_ohm_m2": 32.0}, "structure": {"cell": {"a": 2.911, "b": 16.719, "c": 2.829}, "sites": [["Fe", "4i", 0, 0.183, 0], ["Co", "2a", 0, 0, 0], ["Al", "4j", 0, 0.4173, 0.5], ["B", "4j", 0, 0.2795, 0.5]], "relaxed_in": "r²SCAN", "starting_structure": "a calculated one, made by putting other elements into a structure from the Materials Project or the Crystallography Open Database and relaxing it with the learned potential PET-OMat"}, "ground_state": {"method": "r²SCAN", "program": "dft", "energy_above_hull_meV_per_atom": 6, "magnetic_order": "antiferromagnetic", "kind_of_order_is_decided_in_this_method": false}, "notes_on_the_results": {"notes": ["The plasma frequency is 3.72 eV along a, 2.53 along b and 2.36 along c, with a root mean square of 2.93. On their own k-mesh, these sums have 0.27 states per eV and atom at the Fermi level.", "The resistivity times λ is 13.1 × 10⁻¹⁶ Ω m² along a, 27.7 along b and 32.0 along c, with a harmonic mean of 20.9.", "The remaining notes are on the crystal's structure and ground state.", "The magnetic order is undecided, since the lowest states are too close to rank with confidence."]}, "run_times": {"this_property": ["r²SCAN single point with band energies, 6 runs (14 atoms, 800 k-points, spin-polarised): from 19 s (bands at 133 k-points) to 29 s (bands at 320 k-points) on 16 vCPUs (AMD EPYC), summing to 2.4 min.", "BoltzTraP2, band interpolation and Boltzmann transport, 3 runs (14 atoms, 10 bands): from 4 s (133 irreducible k-points) to 5 s (720 irreducible k-points) on 4 vCPUs (Intel Xeon), summing to 14 s.", "Together these used 39 vCPU-minutes."]}}